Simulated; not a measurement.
{"formula": "NiTeI2", "space_group": "P2_1/m", "property": "magnetic ground state among collinear orders", "method": {"name": "r²SCAN+U+rVV10 (U = 2.4 eV on Ni)", "program": "dft", "known_error": "On oxides and halides with a U in our tests, it told rightly whether a magnet has a net moment or is an antiferromagnet in 158 of 184, missed measured ordered moments by 0.3 μB on average, and gave an order to 10 of 11 that really have none. Its competing phases and elements may have used any of our builds. Put on one zero, their energies agreed within 0.13 meV per atom in nine of ten, but about one magnetic run in fifty ended in another state."}, "notes": ["The moments are spins alone, and a site's is that within a sphere whose radius is about 0.4 of its atom's shortest bond.", "A label such as I2 counts that element's sites, in the structure's order.", "The values with spin–orbit coupling rest on a further run, with no atom moved and the spins started along c. All the others leave it out.", "In our tests on five chlorides and bromides, the gap in r²SCAN with a U was up to 1.5 eV too narrow."], "caution": "Some of these results are doubtful; see the notes after them.", "values": {"magnetic_order": "antiferromagnetic", "kind_of_order_is_decided_in_this_method": true, "net_moment_μB_per_formula_unit": 0.0, "site_moments_μB": {"Ni": [1.34, -1.34], "Te": [0.05, -0.05], "I2": [0.11, -0.11]}, "with_spin_orbit": {"sizes_of_spin_moments_μB": {"Ni": 1.34}}, "without_it_on_the_same_k_points": {"sizes_of_spin_moments_μB": {"Ni": 1.34}}, "list_of_orders": [{"order": "the ground state's order (spins opposed in none of the Ni–Ni pairs at 3.90 Å, all at 4.18 Å and all at 9.54 Å)", "energy_meV_per_magnetic_atom": -73}, {"order": "spins opposed in none of the Ni–Ni pairs at 3.90 Å, all at 4.18 Å and none at 9.54 Å", "energy_meV_per_magnetic_atom": -73}, {"order": "spins opposed in all of the Ni–Ni pairs at 3.90 Å, all at 4.18 Å and none at 9.54 Å", "energy_meV_per_magnetic_atom": -62}, {"order": "spins opposed in half of the Ni–Ni pairs at 3.90 Å, half at 4.18 Å and all at 9.54 Å", "energy_meV_per_magnetic_atom": -61}, {"order": "parallel spins", "energy_meV_per_magnetic_atom": 0}]}, "structure": {"cell": {"a": 6.918, "b": 4.078, "c": 9.554, "beta": 102.26}, "sites": [["Ni", "2e", 0.2365, 0.25, 0.0022], ["Te", "2e", 0.6223, 0.25, 0.1318], ["I", "2e", 0.7324, 0.25, 0.4226], ["I", "2e", 0.8727, 0.25, 0.8286]], "relaxed_in": "r²SCAN+U+rVV10 (U = 2.4 eV on Ni)", "starting_structure": "a guess, made by putting other elements into another crystal's structure, and relaxing or resizing it with learned potentials"}, "ground_state": {"method": "r²SCAN+U+rVV10", "program": "dft", "energy_above_hull_meV_per_atom": 138}, "notes_on_the_results": {"notes": ["By their coarse meshes of k-points, the list's energies can be several meV off.", "The crystal's relaxation began in space group P-1 with 8 atoms in the primitive cell, and ended within 0.03 Å of the higher symmetry of space group P2_1/m.", "One compound that might be among its lowest competing phases, Ni₂₃Te₄₂ (from the Materials Project, space group P-1, with 65 atoms in its primitive cell), went uncalculated, so the energy above the hull may be too low.", "Spins are parallel out to 4.08 Å, and opposed in all of the Ni–Ni pairs at 4.19 Å. The spins form (1 0 −1) layers 2.9 to 3.3 Å apart, two up and two down.", "This is the lowest state found from 18 collinear starts. The list's distances and energies, per Ni, are from rougher runs with fewer k-points, on the structure relaxed from parallel spins. With the two compared states relaxed and with the full k-points, this state lies 76 meV per Ni below parallel spins. The list leaves out further states, from −60 up.", "The electrons with a U may settle in several states, and this is the lowest that a search found in this cell.", "The ground state's band edges weren't searched for again with spin–orbit coupling, so its gap with that may be too wide."]}}